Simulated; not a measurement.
{"formula": "K(O2)4", "space_group": "P1", "property": "electric field gradients and quadrupole couplings", "method": {"name": "r²SCAN", "program": "dft", "known_error": "In our tests on 74 crystals, none a known magnet or with a U, 83 quadrupole couplings lay typically 10% from the measured ones, but small ones can be far off, and in four salts with nearly degenerate d orbitals Fe's Mössbauer splittings were mostly 1.6 to 3 times too large."}, "notes": ["The gradients are for atoms at rest. Vzz is the tensor's principal value of largest size. A coupling is the size of eQVzz/h, for the isotope's tabulated quadrupole moment Q (Stone, IAEA, INDC(NDS)-0833, 2021). A site's number counts its element's sites in the structure's order.", "The gradients are those of the magnetic state, whose order, uneven filling of the orbitals or slight distortion can give a site a gradient or an asymmetry that the structure's symmetry forbids. Where it makes a site's atoms differ, the largest is given. An NQR line leaves out the hyperfine field of that order, which would split it.", "The remaining notes are on the crystal's structure and ground state.", "Where the moments lie on non-metals, the gap in r²SCAN can be far narrower than a hybrid functional's.", "r²SCAN can choose the wrong magnetic order, or give one to a crystal that really has none."], "caution": "Some of these results are doubtful; see the notes after them.", "values": {"sites": {"K": {"Vzz_1e21_V_per_m2": 0.86, "asymmetry": 0.87, "Vzz_axis": "at 71° to its shortest bond (to O)", "isotope": "39K", "quadrupole_coupling_size_MHz": 1.25, "highest_NQR_line_MHz": 0.698}, "O1": {"Vzz_1e21_V_per_m2": 16.4, "asymmetry": 0.32, "isotope": "17O", "quadrupole_coupling_size_MHz": 10.1, "highest_NQR_line_MHz": 2.98}, "O2": {"Vzz_1e21_V_per_m2": 16.3, "asymmetry": 0.36, "isotope": "17O", "quadrupole_coupling_size_MHz": 10.1, "highest_NQR_line_MHz": 2.96}, "O3": {"Vzz_1e21_V_per_m2": 18.0, "asymmetry": 0.66, "isotope": "17O", "quadrupole_coupling_size_MHz": 11.1, "highest_NQR_line_MHz": 3.12}, "O4": {"Vzz_1e21_V_per_m2": 18.1, "asymmetry": 0.61, "isotope": "17O", "quadrupole_coupling_size_MHz": 11.2, "highest_NQR_line_MHz": 3.16}, "O5": {"Vzz_1e21_V_per_m2": 14.3, "asymmetry": 0.1, "isotope": "17O", "quadrupole_coupling_size_MHz": 8.87, "highest_NQR_line_MHz": 2.66}, "O6": {"Vzz_1e21_V_per_m2": 14.8, "asymmetry": 0.06, "isotope": "17O", "quadrupole_coupling_size_MHz": 9.15, "highest_NQR_line_MHz": 2.74}, "O7": {"Vzz_1e21_V_per_m2": 17.1, "asymmetry": 0.56, "isotope": "17O", "quadrupole_coupling_size_MHz": 10.6, "highest_NQR_line_MHz": 3.01}, "O8": {"Vzz_1e21_V_per_m2": 17.4, "asymmetry": 0.56, "isotope": "17O", "quadrupole_coupling_size_MHz": 10.8, "highest_NQR_line_MHz": 3.06}}}, "structure": {"cell": {"a": 5.064, "b": 5.317, "c": 6.039, "alpha": 100.49, "beta": 94.18, "gamma": 110.12}, "sites": [["K", "1a", 0, 0, 0], ["O", "1a", 0.0975, 0.1008, 0.5764], ["O", "1a", 0.165, 0.2906, 0.4769], ["O", "1a", 0.2859, 0.5415, 0.0207], ["O", "1a", 0.3822, 0.7212, 0.9092], ["O", "1a", 0.5131, 0.9237, 0.4208], ["O", "1a", 0.5743, 0.1047, 0.3162], ["O", "1a", 0.6487, 0.286, 0.8383], ["O", "1a", 0.731, 0.4754, 0.737]], "relaxed_in": "r²SCAN", "starting_structure": "a guess, made by putting other elements into another crystal's structure, and relaxing or resizing it with learned potentials"}, "ground_state": {"method": "r²SCAN", "program": "dft", "energy_above_hull_meV_per_atom": 14, "magnetic_order": "ferrimagnetic"}, "notes_on_the_results": {"notes": ["Where the asymmetry is near 1, Vzz's sign and axis say little.", "The remaining notes are on the crystal's structure and ground state.", "The crystal's relaxation began in space group C2 with 9 atoms in the primitive cell, and didn't keep that symmetry."]}, "run_times": {"this_property": ["r²SCAN single point with electric field gradients (9 atoms, 252 k-points, spin-polarised): 14 s on 16 vCPUs (AMD EPYC)."]}}